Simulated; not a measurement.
{"formula": "YbCu3Fe4O12", "space_group": "Im-3", "property": "plasma frequency and Fermi velocity", "method": {"name": "r²SCAN+U (U = 3 eV on Cu and 2.5 eV on Fe)", "program": "The DFT code and BoltzTraP2 26.3.1", "known_error": "In our tests on 28 metals, its plasma frequencies missed the measured ones by 13% in the median and were mostly too high, most of all in the magnets Fe and FeSn, at 1.7 and 2.6 times the measured."}, "notes": ["BoltzTraP2 interpolated the bands from 250 irreducible k-points. The sums over the Fermi surface are at 300 K, without spin–orbit coupling, averaged over magnetic domains. The plasma frequency is Drude's, unscreened. All electrons are taken to have one mean free path λ, which isn't calculated. Correlations that make electrons heavier are left out.", "These figures depend on the U, and this method can leave a real Mott insulator metallic.", "These are the figures of the magnetic order that is given, and can change much with that order.", "The remaining notes are on the crystal's structure and ground state.", "The measured crystal that matches it was made under high pressure, and may be only metastable at normal pressure.", "r²SCAN binds trivalent Yb too weakly, by about 0.6 eV for each Yb atom beyond its usual error, and divalent YbCl₂ by 0.4, in our tests against measurement. It also puts Yb's filled 4f levels too high, which narrows the gap of a compound of divalent Yb or closes it.", "r²SCAN+U can choose the wrong magnetic order, or give one to a crystal that really has none."], "caution": "The crystal's structure or ground state is in some doubt; see the notes after the results.", "values": {"plasma_frequency_eV": 0.3, "rms_fermi_velocity_1e5_m_per_s": 0.52, "resistivity_times_mean_free_path_1e-16_ohm_m2": 343, "spin_polarisation_of_current_percent": -30}, "structure": {"cell": {"a": 7.359}, "sites": [["Yb", "2a", 0, 0, 0], ["Cu", "6b", 0, 0.5, 0.5], ["Fe", "8c", 0.25, 0.25, 0.25], ["O", "24g", 0, 0.1652, 0.3075]], "relaxed_in": "r²SCAN+U (U = 3 eV on Cu and 2.5 eV on Fe)", "starting_structure": "a measured one from the Crystallography Open Database"}, "ground_state": {"method": "r²SCAN+U", "program": "dft", "energy_above_hull_meV_per_atom": 59, "magnetic_order": "ferrimagnetic", "kind_of_order_is_decided_in_this_method": false}, "notes_on_the_results": {"notes": ["The mean plasma frequency is 0.18 eV for the majority spin and 0.25 eV for the minority spin, which add in squares. In these sums the two spins have 0.02 and 0.11 states per eV and atom, with root-mean-square velocities of 0.74 and 0.46 × 10⁵ m/s. With one relaxation time, the current's spin polarisation is 30%, in favour of the minority spin.", "The remaining notes are on the crystal's structure and ground state.", "The magnetic order is undecided, since the runs disagree on how the lowest states rank.", "In its magnetic order, a distortion shifts atoms by up to 0.01 Å, which is averaged out in the structure that is given.", "The electrons with a U may settle in several states, and the search for others didn't end, so a lower one may have been missed.", "The ground state's Fermi level lies about 0.1 eV below a gap of about 0.8 eV, with 2 holes between them for every 40 atoms.", "The crystal comes out as a metal with its U, which suits insulators: a U favours moments, and an order of charges or orbitals that would open a gap can be missed.", "A further run with spin–orbit coupling ended with markedly other moments than the ground state's, which may or may not be the coupling's doing."]}, "run_times": {"this_property": ["r²SCAN+U single point with band energies, 8 runs (40 atoms, 250 k-points, spin-polarised): from 20 min (bands at 160 k-points) to 26 min (bands at 125 k-points) on 16 vCPUs (AMD EPYC), summing to 3.0 h.", "BoltzTraP2, band interpolation and Boltzmann transport, 3 runs (40 atoms, 18 bands): from 3 s (45 irreducible k-points) to 5 s (250 irreducible k-points) on 4 vCPUs, summing to 11 s.", "Together these used 48 vCPU-hours."]}}